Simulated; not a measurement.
{"formula": "Ca2Al2O5", "space_group": "Fmmm", "property": "dielectric response", "method": {"name": "r²SCAN perturbation theory, at 0 K", "program": "dft", "known_error": "In our tests against measurements, in r²SCAN, electronic permittivities of main-group and closed-shell compounds were typically 4% too high (65 crystals), and static ones under 20 were 4% off (85, mostly measured at room temperature)."}, "notes": ["The indices and the reflectance, at normal incidence, hold well below the gap and above the vibrations, and the polarisability is by Clausius and Mossotti's relation. A single permittivity is a mean over directions, and the single index and the reflectance follow from the mean electronic permittivity. The principal indices are listed lowest first, and the birefringence is their spread.", "Tensors have x along a and y in the plane of a and b, and a Born tensor is that of the atom at its site's listed position, with a row for each direction of the field. An element's sites are numbered in the structure's order.", "The listed frequencies are harmonic, at Γ and transverse, with each degenerate set given once. Stability away from Γ wasn't calculated.", "The remaining notes are on the crystal's structure and ground state.", "The crystal lies 28 meV per atom above another structure of this formula, a measured one (COD 9002389) in space group Ima2.", "The gap in r²SCAN is typically 20 to 30% too narrow, by our tests."], "structure": {"cell": {"a": 7.439, "b": 7.616, "c": 14.447}, "sites": [["Ca", "16m", 0, 0.227, 0.1437], ["Al", "8d", 0.25, 0, 0.25], ["Al", "8g", 0.3232, 0, 0], ["O", "8f", 0.25, 0.25, 0.25], ["O", "8h", 0, 0.3356, 0], ["O", "8i", 0, 0, 0.2619], ["O", "16n", 0.2185, 0, 0.1082]], "relaxed_in": "r²SCAN", "starting_structure": "a calculated one from the Alexandria database"}, "values": {"static_permittivity": 10.8, "electronic_permittivity": 3.2, "ionic_permittivity": 7.61, "refractive_index": 1.79, "principal_refractive_indices": [1.777, 1.786, 1.801], "birefringence": 0.023, "reflectance_below_the_gap": 0.08, "electronic_polarisability_Å3_per_formula_unit": 10.3, "static_permittivity_tensor": [[10.9, 0, 0], [0, 11.7, 0], [0, 0, 9.82]], "electronic_permittivity_tensor": [[3.16, 0, 0], [0, 3.19, 0], [0, 0, 3.24]], "born_charges_e": [{"site": "Ca", "mean": 2.37, "tensor": [[2.32, 0, 0], [0, 2.43, -0.11], [0, -0.06, 2.36]]}, {"site": "Al1", "mean": 2.98, "tensor": [[2.99, 0, -0.03], [0, 3.01, 0], [0.12, 0, 2.93]]}, {"site": "Al2", "mean": 2.52, "tensor": [[2.58, 0, 0], [0, 2.12, 0], [0, 0, 2.85]]}, {"site": "O1", "mean": -2.12, "tensor": [[-2.11, 0, 0], [0, -2.49, 0], [0, 0, -1.77]]}, {"site": "O2", "mean": -2.0, "tensor": [[-1.91, 0, 0], [0, -1.93, 0], [0, 0, -2.15]]}, {"site": "O3", "mean": -2.11, "tensor": [[-2.45, 0, 0], [0, -2.09, 0], [0, 0, -1.78]]}, {"site": "O4", "mean": -2.01, "tensor": [[-1.87, 0, 0.3], [0, -1.75, 0], [0.3, 0, -2.4]]}], "infrared_active_frequencies_cm-1": [184, 186, 198, 239, 269, 272, 294, 297, 328, 345, 366, 371, 374, 433, 459, 474, 568, 590, 607, 624, 629, 680, 706, 826], "permittivity_that_each_adds": [0.74, 1.13, 0.05, 0.3, 0.15, 0.39, 0.85, 0.72, 0.48, 0.13, 0.08, 0.06, 0.02, 0.59, 0.44, 0.76, 0.01, 0.0, 0.17, 0.12, 0.07, 0.22, 0.01, 0.13], "other_optical_frequencies_cm-1": [153, 182, 193, 203, 215, 222, 227, 234, 256, 275, 309, 312, 355, 361, 376, 424, 447, 448, 499, 499, 538, 541, 570, 682, 695, 771, 820], "highest_polar_longitudinal_frequency_cm-1": 905}, "ground_state": {"method": "r²SCAN", "program": "dft", "energy_above_hull_meV_per_atom": 28, "magnetic_order": "none"}, "notes_on_the_results": {"notes": ["Of the 7.61 that the ions add to the mean permittivity, 1.13 comes from the vibration at 186 cm⁻¹ (kinetic energy 35% Ca, 34% O and 31% Al), 0.85 from that at 294 cm⁻¹ (63% Ca and 37% O) and 0.76 from that at 474 cm⁻¹ (72% O and 26% Al). The lowest vibration that adds 0.1 or more is at 184 cm⁻¹ (63% Ca, 19% O and 17% Al), and adds 0.74. The polar vibrations' mean frequency, weighted by what each adds and taken over inverse squares, is 271 cm⁻¹.", "The lowest optical vibration's kinetic energy is 83% O and 14% Al, and the highest one's 54% O and 46% Al.", "The structure's symmetry forbids piezoelectricity."]}, "run_times": {"this_property": ["r²SCAN DFPT Γ-point phonons, permittivity and Born charges with their ground state (18 atoms, 45 k-points, further k-points of its own for the field's response): 24 s on 16 vCPUs (AMD EPYC)."]}}